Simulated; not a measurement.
{"formula": "VCr", "space_group": "Imma", "property": "magnetic ordering temperature, exchange couplings and magnons", "method": {"name": "r²SCAN linear response, with a classical Monte Carlo", "program": "The DFT code and UppASD 6.0.2"}, "notes": ["The spins are turned slightly, with all the electrons free to relax, and the energy is mapped on E = −Σ J e·e over pairs of unit vectors, so a positive J favours parallel spins.", "The Curie–Weiss temperature is much rougher than an ordering temperature, and can have the wrong sign where couplings compete.", "A coupling's neighbours are the number of such pairs that an atom of its first site has, on average.", "The remaining notes are on the crystal's structure and ground state.", "r²SCAN can give a metal moments that are too large, or that the real one lacks, and can choose the wrong order."], "caution": "Some of these results are doubtful; see the notes after them.", "values": {"neel_temperature_K": 743, "mean_field_temperature_K": 1280, "curie_weiss_temperature_K": -2270, "model_keeps_the_order": true, "magnon_bandwidth_meV": 547, "fastest_magnon_speed_km_per_s": 91, "mean_spins_with_what_they_induce_μB": {"V": 1.0, "Cr": 1.55}, "chief_couplings": [{"pair": "Cr–Cr", "distance_Å": 2.51, "neighbours": 2, "spins": "opposed", "J_meV": -96.5}, {"pair": "Cr–Cr", "distance_Å": 2.98, "neighbours": 2, "spins": "parallel", "J_meV": -16.8}, {"pair": "Cr–Cr", "distance_Å": 4.08, "neighbours": 2, "spins": "parallel", "J_meV": -10.6}, {"pair": "V–Cr", "distance_Å": 2.52, "neighbours": 4, "spins": "opposed", "J_meV": -57.2}, {"pair": "V–Cr", "distance_Å": 2.55, "neighbours": 2, "spins": "opposed", "J_meV": -44.9}, {"pair": "V–Cr", "distance_Å": 2.94, "neighbours": 2, "spins": "parallel", "J_meV": -8.5}, {"pair": "V–V", "distance_Å": 2.64, "neighbours": 2, "spins": "opposed", "J_meV": -4.4}, {"pair": "V–V", "distance_Å": 2.86, "neighbours": 2, "spins": "parallel", "J_meV": -12.4}, {"pair": "V–V", "distance_Å": 2.94, "neighbours": 2, "spins": "parallel", "J_meV": -16.4}]}, "structure": {"cell": {"a": 2.938, "b": 4.082, "c": 8.397}, "sites": [["V", "4e", 0, 0.25, 0.1196], ["Cr", "4e", 0, 0.25, 0.629]], "relaxed_in": "r²SCAN", "starting_structure": "a calculated one from the Open Quantum Materials Database"}, "ground_state": {"method": "r²SCAN", "program": "dft", "energy_above_hull_meV_per_atom": null, "magnetic_order": "antiferromagnetic"}, "notes_on_the_results": {"notes": ["The state that began with all its spins parallel has lost its moments, and lies 9.5 meV per spin above this order in r²SCAN, which is far less than parallel spins do in the model. So its spins don't follow the model, and none of these values can be relied on.", "In this calculation it is a metal.", "All of one atom's couplings add up to: V +182, Cr +427 meV. In such a sum each counts as positive where it favours this order. The model fades them out between 12 and 24 Å, and each sum is of the faded ones, though the chief couplings are given whole. In the model, parallel spins lie 426 meV per spin above this order, with the structure held.", "In the model this order is stable against every small turn, so no spiral, canting or other order lies lower.", "Pairs with the small moments of V carry 70% of the couplings. Such moments change their size as they turn, which the model leaves out, so the temperatures are rough. Couplings that oppose this order cancel 44% of those that favour it. The Monte Carlo's figure is sensitive to errors in that share.", "The magnons are from linear spin-wave theory without anisotropy. The long waves' speed in the slowest direction couldn't be settled. The higher magnons would be broadened by the electrons' spin flips.", "The response is on a k-mesh of 1,000 points, with a smearing of 0.1 eV.", "A metal's distant couplings converge slowly. In our test on 142 metals of up to 16 atoms, by the force theorem, a k-mesh 1.5 times as fine, with the couplings faded out by 36 Å, changed the mean-field temperature by a median 1%. It changed those stiffnesses and magnon speeds that we would give as values by a median 3%, and one in ten by over 14%, and it reversed the order's stability against small turns in 9 of the metals.", "The remaining notes are on the crystal's structure and ground state.", "The energy above the hull isn't given, since it didn't pass our checks."]}, "run_times": {"this_property": ["r²SCAN single point (8 atoms, 140 k-points, spin-polarised, light settings): 8 s on 4 vCPUs (AMD EPYC).", "r²SCAN single point with exchange couplings (8 atoms, 1,000 k-points, spin-polarised): 16 min on 16 vCPUs (Intel Xeon).", "UppASD, classical Heisenberg Monte Carlo temperature scan with the model's ground state and spin waves (8 spins and 18,448 couplings per cell, supercells of some thousands of spins): 22 min on 4 vCPUs (AMD EPYC).", "Together these used 5.7 vCPU-hours."]}}